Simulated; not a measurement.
{"material": "amorphous Mg₀.₇Ti₀.₃O₁.₃ on GaN", "family": "amorphous insulators on GaN and silicon carbide", "design": {"channel": "GaN", "host": "Mg", "guest": "Ti", "share": 0.3, "nitrogen": 0}, "what": "one cell of amorphous Mg₀.₇Ti₀.₃O₁.₃", "formula": "Mg37Ti16O69", "method": "Quenched from the melt with the learned potential PET-MAD, which also gave the vibrations, and relaxed with its cell in r²SCAN (our DFT code). The gap with vibrations is from one snapshot, so its difference from the gap at rest is noisy. A gap is at Γ. It passes over one filled level for every 20 anions, and up to as many empty ones that are spread over fewer than ten atoms. The optical permittivity is from r²SCAN in VASP.", "check_against_measurements": {"summary": "Barriers for holes were compared with 18 photoemission values from three groups, mostly of simple oxides on GaN. A change of insulator within one group's values was 0.63 eV off, against 1.03 eV for predicting no change, but among the metal oxides alone it was hardly better than predicting no change. Barriers for electrons failed the same check (1.6 eV off, no better than no change), and oxynitrides, the interface's own dipole and the other properties are unchecked.", "properties": {"barrier for holes": {"bar": "missed, with an error in a change of 0.63 eV, where 0.5 was allowed and predicting no change gives 1.03", "least_change_taken_as_resolved": "0.65 eV"}}, "failed": {"barrier for electrons": "an error in a change of 1.63 eV, against a bar of 0.50 and 1.60 for predicting no change"}}, "known_limit": "Against 12 measured cases on GaN and SiC, ten of this method's conduction edges were within about 0.8 eV, as often high as low. MgO's was about 3 eV too low, and that of an oxide of Al and Ti 1.5 eV too high. So a change in the barrier for electrons between insulators was no better than predicting none.", "caveats": ["By our own rule, a cell is partly crystallised if its cations' strongest Bragg peak is over half a perfect crystal's. Glassy ones have 0.15 to 0.4 of it, and some lie between.", "The hybrid's gaps of these glasses can miss those of real films by about 2 eV either way. Silica's is 9.9 eV against a measured 8.9 (Afanas'ev and Stesmans, 2000), and MgO's barriers on GaN are 2.3 eV for holes and 0.1 for electrons, against a measured 1.2 and 2.8 (Supardan and colleagues, 2019)."], "quench_ps": 14.7, "partly_crystallised": false, "density_g_cm3": 3.137, "optical_permittivity_zz": 3.446, "gap_ev": {"r2scan": 3.718, "hse06": 4.993, "dielectric_dependent_pbe0": 6.17, "dielectric_dependent_pbe0_with_vibrations": 5.445}, "cations": {"Mg": {"anions_around": 4.784, "median_bond_angstrom": 2.034}, "Ti": {"anions_around": 5.25, "median_bond_angstrom": 1.899}}, "largest_force_left_ev_angstrom": 0.055, "structure_from_learned_potential": {"lattice_angstrom": [[11.385, 0.0, 0.0], [0.0, 11.385, 0.0], [0.0, 0.0, 11.385]], "sites_fractional": [["Mg", 0.0301, 0.2949, 0.4206], ["O", 0.7446, 0.9252, 0.7497], ["O", 0.1324, 0.3783, 0.3022], ["O", 0.4251, 0.7562, 0.2853], ["Mg", 0.1107, 0.416, 0.915], ["Mg", 0.287, 0.7772, 0.6695], ["O", 0.2215, 0.723, 0.8267], ["Ti", 0.1764, 0.1638, 0.9484], ["Mg", 0.3265, 0.3489, 0.0402], ["Mg", 0.8187, 0.7595, 0.7443], ["Mg", 0.1692, 0.0301, 0.3717], ["O", 0.9839, 0.8109, 0.7801], ["O", 0.3632, 0.4018, 0.7354], ["O", 0.3357, 0.181, 0.9645], ["Ti", 0.4168, 0.8912, 0.3886], ["Mg", 0.798, 0.457, 0.7687], ["Mg", 0.0594, 0.656, 0.7627], ["O", 0.1048, 0.2539, 0.836], ["Mg", 0.6162, 0.6638, 0.9035], ["Mg", 0.2799, 0.2845, 0.6217], ["O", 0.0408, 0.9033, 0.4142], ["Ti", 0.1361, 0.7972, 0.4796], ["O", 0.1233, 0.7899, 0.0978], ["O", 0.6679, 0.4622, 0.291], ["O", 0.4094, 0.8822, 0.722], ["Ti", 0.6114, 0.1985, 0.6372], ["O", 0.5816, 0.088, 0.9926], ["Ti", 0.8834, 0.5987, 0.9899], ["O", 0.5723, 0.2509, 0.7849], ["O", 0.1552, 0.3046, 0.0476], ["Ti", 0.0712, 0.935, 0.7489], ["O", 0.0343, 0.5851, 0.9397], ["O", 0.5486, 0.0423, 0.7175], ["Mg", 0.3776, 0.6326, 0.4759], ["O", 0.3883, 0.9342, 0.0365], ["O", 0.6877, 0.3165, 0.1054], ["O", 0.1627, 0.6993, 0.3088], ["O", 0.4895, 0.0135, 0.2929], ["O", 0.4432, 0.6269, 0.8581], ["Mg", 0.4222, 0.5622, 0.0275], ["Mg", 0.0103, 0.7322, 0.217], ["O", 0.8967, 0.3431, 0.6879], ["O", 0.812, 0.1764, 0.9326], ["Ti", 0.9053, 0.6154, 0.5337], ["Mg", 0.5068, 0.3962, 0.8287], ["Mg", 0.7261, 0.2906, 0.2817], ["Ti", 0.2647, 0.7746, 0.203], ["Mg", 0.6517, 0.7292, 0.5084], ["Mg", 0.5405, 0.3894, 0.1873], ["Ti", 0.8525, 0.8299, 0.3758], ["O", 0.2639, 0.9246, 0.26], ["O", 0.1096, 0.2767, 0.5795], ["O", 0.1407, 0.5003, 0.7509], ["O", 0.7608, 0.115, 0.2038], ["Mg", 0.81, 0.2955, 0.5494], ["O", 0.957, 0.0419, 0.7047], ["O", 0.5304, 0.8729, 0.4933], ["Mg", 0.8919, 0.101, 0.3244], ["Mg", 0.1332, 0.2249, 0.1983], ["O", 0.3525, 0.2899, 0.4559], ["O", 0.6356, 0.5091, 0.8074], ["O", 0.3487, 0.6211, 0.6488], ["O", 0.6424, 0.8738, 0.1422], ["Mg", 0.1808, 0.6615, 0.9871], ["Mg", 0.6632, 0.9904, 0.287], ["O", 0.5069, 0.1303, 0.5243], ["Mg", 0.8445, 0.0288, 0.8512], ["Mg", 0.5811, 0.7156, 0.2094], ["O", 0.1451, 0.0804, 0.0927], ["O", 0.3065, 0.1853, 0.2589], ["O", 0.9384, 0.6756, 0.3703], ["O", 0.7562, 0.1416, 0.6169], ["Ti", 0.7201, 0.1701, 0.0518], ["O", 0.8787, 0.6304, 0.1466], ["Ti", 0.5429, 0.9396, 0.0334], ["O", 0.8958, 0.9471, 0.9876], ["Mg", 0.3136, 0.0517, 0.1432], ["Mg", 0.6613, 0.4502, 0.9982], ["O", 0.5369, 0.5995, 0.5119], ["Ti", 0.4361, 0.1675, 0.3712], ["Ti", 0.404, 0.0256, 0.619], ["O", 0.5596, 0.8396, 0.9055], ["O", 0.2774, 0.5135, 0.4168], ["Mg", 0.0407, 0.4244, 0.6388], ["O", 0.3249, 0.0214, 0.4664], ["Mg", 0.6231, 0.4683, 0.457], ["Mg", 0.4615, 0.14, 0.8516], ["O", 0.631, 0.7374, 0.6954], ["Mg", 0.3702, 0.7897, 0.9052], ["O", 0.7873, 0.7143, 0.9254], ["Mg", 0.1106, 0.5475, 0.3867], ["O", 0.9887, 0.4771, 0.486], ["O", 0.5502, 0.2517, 0.3053], ["O", 0.137, 0.0045, 0.879], ["O", 0.3337, 0.1335, 0.702], ["Mg", 0.8079, 0.8365, 0.0738], ["O", 0.7097, 0.7482, 0.3357], ["O", 0.1644, 0.8942, 0.6241], ["Mg", 0.0582, 0.9424, 0.0325], ["O", 0.3723, 0.4279, 0.1982], ["O", 0.824, 0.4627, 0.9447], ["O", 0.8951, 0.5968, 0.7004], ["O", 0.2663, 0.4999, 0.9523], ["Ti", 0.2976, 0.5409, 0.7816], ["O", 0.7663, 0.5638, 0.4877], ["O", 0.7926, 0.9817, 0.4117], ["O", 0.5912, 0.6062, 0.0722], ["Mg", 0.523, 0.5996, 0.6869], ["O", 0.8317, 0.7909, 0.5508], ["O", 0.8566, 0.2628, 0.3907], ["Mg", 0.8174, 0.982, 0.5924], ["O", 0.4918, 0.3988, 0.001], ["Ti", 0.5864, 0.8839, 0.7479], ["O", 0.3318, 0.7051, 0.0689], ["Mg", 0.0052, 0.2087, 0.7061], ["O", 0.0813, 0.6773, 0.5649], ["Ti", 0.2916, 0.383, 0.3318], ["Mg", 0.7916, 0.5853, 0.3011], ["O", 0.8954, 0.8643, 0.2257], ["O", 0.6445, 0.3394, 0.5642], ["O", 0.0554, 0.1457, 0.3287], ["O", 0.3014, 0.7897, 0.4818]]}, "structure_after_r2scan": {"lattice_angstrom": [[11.396, -0.098, -0.15], [-0.098, 11.646, -0.029], [-0.15, -0.029, 11.048]], "sites_fractional": [["Mg", 0.0318, 0.2868, 0.4185], ["O", 0.7347, 0.9234, 0.7359], ["O", 0.1349, 0.3695, 0.3037], ["O", 0.4304, 0.7574, 0.3019], ["Mg", 0.113, 0.4189, 0.9164], ["Mg", 0.2695, 0.7757, 0.6632], ["O", 0.222, 0.719, 0.828], ["Ti", 0.1781, 0.1668, 0.9461], ["Mg", 0.3253, 0.3549, 0.0437], ["Mg", 0.8185, 0.7651, 0.746], ["Mg", 0.1752, 0.028, 0.3673], ["O", 0.9853, 0.816, 0.784], ["O", 0.3619, 0.41, 0.7357], ["O", 0.3377, 0.1819, 0.9796], ["Ti", 0.4196, 0.8901, 0.4039], ["Mg", 0.797, 0.4604, 0.7665], ["Mg", 0.0569, 0.66, 0.7675], ["O", 0.1128, 0.2597, 0.8312], ["Mg", 0.6212, 0.6701, 0.8963], ["Mg", 0.2784, 0.2858, 0.632], ["O", 0.0455, 0.9067, 0.3982], ["Ti", 0.1226, 0.7908, 0.4659], ["O", 0.1257, 0.7958, 0.0949], ["O", 0.667, 0.4453, 0.2929], ["O", 0.3941, 0.8817, 0.7265], ["Ti", 0.607, 0.1971, 0.6486], ["O", 0.5883, 0.0896, 0.9917], ["Ti", 0.8883, 0.5971, 0.9988], ["O", 0.5666, 0.2509, 0.7968], ["O", 0.157, 0.3037, 0.0487], ["Ti", 0.0641, 0.9408, 0.7399], ["O", 0.0364, 0.5871, 0.9454], ["O", 0.5387, 0.0393, 0.7326], ["Mg", 0.3787, 0.6392, 0.4671], ["O", 0.3924, 0.9381, 0.0227], ["O", 0.689, 0.3156, 0.0978], ["O", 0.1624, 0.6913, 0.3022], ["O", 0.4977, 0.0044, 0.3161], ["O", 0.4439, 0.6292, 0.8574], ["Mg", 0.429, 0.5687, 0.0261], ["Mg", 0.0099, 0.7336, 0.2137], ["O", 0.8987, 0.3471, 0.6876], ["O", 0.8175, 0.1865, 0.9173], ["Ti", 0.9133, 0.6198, 0.5348], ["Mg", 0.5057, 0.3957, 0.831], ["Mg", 0.7305, 0.284, 0.2795], ["Ti", 0.2655, 0.7768, 0.2041], ["Mg", 0.6618, 0.7126, 0.5122], ["Mg", 0.5392, 0.3692, 0.1878], ["Ti", 0.8455, 0.8276, 0.3694], ["O", 0.2745, 0.9237, 0.2578], ["O", 0.1097, 0.2805, 0.5789], ["O", 0.138, 0.5044, 0.7525], ["O", 0.7697, 0.1209, 0.1953], ["Mg", 0.8054, 0.2851, 0.5544], ["O", 0.9514, 0.046, 0.692], ["O", 0.5305, 0.8699, 0.5325], ["Mg", 0.8967, 0.0984, 0.3221], ["Mg", 0.1381, 0.2193, 0.1995], ["O", 0.3571, 0.2854, 0.4649], ["O", 0.6338, 0.5074, 0.81], ["O", 0.3456, 0.6267, 0.645], ["O", 0.6393, 0.8837, 0.1384], ["Mg", 0.1856, 0.662, 0.9904], ["Mg", 0.6636, 0.0069, 0.2744], ["O", 0.5002, 0.1287, 0.538], ["Mg", 0.8322, 0.0394, 0.8331], ["Mg", 0.5777, 0.7298, 0.2062], ["O", 0.1427, 0.0802, 0.0897], ["O", 0.306, 0.1661, 0.2668], ["O", 0.9538, 0.6989, 0.3831], ["O", 0.75, 0.1378, 0.6278], ["Ti", 0.7272, 0.1767, 0.0392], ["O", 0.8962, 0.6032, 0.1636], ["Ti", 0.5469, 0.9406, 0.0152], ["O", 0.889, 0.9617, 0.9754], ["Mg", 0.3131, 0.0488, 0.1325], ["Mg", 0.6617, 0.4602, 0.0044], ["O", 0.5366, 0.5933, 0.5086], ["Ti", 0.4367, 0.1592, 0.3768], ["Ti", 0.3918, 0.0276, 0.6359], ["O", 0.5626, 0.8385, 0.8921], ["O", 0.2774, 0.513, 0.4199], ["Mg", 0.0425, 0.4244, 0.6353], ["O", 0.3259, 0.0159, 0.473], ["Mg", 0.6256, 0.4638, 0.4624], ["Mg", 0.4588, 0.1397, 0.8638], ["O", 0.6355, 0.7255, 0.7019], ["Mg", 0.3745, 0.7918, 0.8948], ["O", 0.7948, 0.7158, 0.9351], ["Mg", 0.114, 0.5357, 0.3681], ["O", 0.9943, 0.4898, 0.4813], ["O", 0.5551, 0.2309, 0.3024], ["O", 0.1358, 0.0129, 0.8709], ["O", 0.3266, 0.1383, 0.7169], ["Mg", 0.8011, 0.8498, 0.0566], ["O", 0.7083, 0.738, 0.3324], ["O", 0.1573, 0.9013, 0.618], ["Mg", 0.0537, 0.9453, 0.0213], ["O", 0.3758, 0.4093, 0.2117], ["O", 0.8243, 0.4671, 0.9478], ["O", 0.8922, 0.6022, 0.7034], ["O", 0.2677, 0.5046, 0.9598], ["Ti", 0.2959, 0.5478, 0.7797], ["O", 0.771, 0.5661, 0.4827], ["O", 0.7925, 0.9803, 0.4009], ["O", 0.5979, 0.6171, 0.0733], ["Mg", 0.5186, 0.595, 0.6867], ["O", 0.8273, 0.7941, 0.5484], ["O", 0.8596, 0.2548, 0.3955], ["Mg", 0.8087, 0.9823, 0.5836], ["O", 0.4908, 0.4066, 0.008], ["Ti", 0.5774, 0.8769, 0.7144], ["O", 0.3389, 0.7088, 0.0751], ["Mg", 0.004, 0.2112, 0.7055], ["O", 0.0822, 0.6891, 0.5828], ["Ti", 0.2938, 0.3792, 0.3461], ["Mg", 0.7803, 0.576, 0.2955], ["O", 0.8869, 0.8493, 0.2119], ["O", 0.6443, 0.3348, 0.5714], ["O", 0.0588, 0.1419, 0.3297], ["O", 0.2901, 0.7895, 0.4775]]}, "run_times": ["r²SCAN and HSE06 on the channel's crystal in our DFT code (4 atoms): 11 s on 16 vCPUs (Intel Xeon).", "melt, quench and vibrations of the glass with PET-MAD, 6 runs (122 atoms): 1,985 to 2,418 s each on 4 vCPUs (AMD EPYC).", "r²SCAN relaxation of the glass in our DFT code, 6 runs (122 atoms): 182 to 402 s each on 16 vCPUs (Intel Xeon).", "levels of the glass in our DFT code, once with HSE06 and twice with dielectric-dependent PBE0, 6 runs (122 atoms): 478 to 880 s each on 16 vCPUs (Intel Xeon).", "melt and quench of the insulator on the channel with PET-MAD, 10 runs (301 atoms): 1,250 to 1,647 s each on 16 vCPUs (AMD EPYC).", "r²SCAN relaxation of the stack in our DFT code, 10 runs (391 atoms): 407 to 955 s each on 16 vCPUs (Intel Xeon)."]}